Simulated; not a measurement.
{"formula": "Rb4YbI6", "space_group": "R-3c", "property": "refractive index and optical absorption", "method": {"name": "r²SCAN+rVV10 by independent particles, moved to HSE06's gap, without excitons, local fields, phonons or spin–orbit coupling", "program": "dft", "known_error": "We have no test on compounds of ytterbium, and in our tests on 54 other crystals with direct gaps over 1.2 eV, it missed the refractive index measured below the gap by 3% on average."}, "notes": ["The onsets share the error of HSE06's gap. In our tests on two compounds of divalent ytterbium, HSE06's gap without spin–orbit coupling was 0.3 and 0.85 eV narrower than the measured one.", "HSE06 puts ytterbium's filled 4f levels too high, so a gap that starts from them is too narrow, and far too narrow with the coupling.", "The remaining notes are on the crystal's structure and ground state.", "r²SCAN binds trivalent Yb too weakly, by about 0.6 eV for each Yb atom beyond its usual error, and divalent YbCl₂ by 0.4, in our tests against measurement.", "r²SCAN puts ytterbium's filled 4f states too high, so the real gap may be much wider than r²SCAN's.", "The ground state's band edges weren't searched for again with spin–orbit coupling, so its gap with that may be too wide. The ground state's two gaps alone don't show whether spin–orbit coupling has inverted the bands.", "With spin–orbit coupling a gap in r²SCAN+rVV10 is usually too narrow, unless the bands are inverted, so it needn't be nearer the real one than the gap without."], "caution": "Some of these results are doubtful; see the notes after them.", "structure": {"cell": {"a": 13.993, "c": 17.349}, "sites": [["Rb", "6a", 0, 0, 0.25], ["Rb", "18e", 0.3817, 0, 0.25], ["Yb", "6b", 0, 0, 0], ["I", "36f", 0.0335, 0.1963, 0.396]], "relaxed_in": "r²SCAN+rVV10", "starting_structure": "a calculated one from the Materials Project"}, "values": {"refractive_index_at_long_wavelengths": 1.72, "electronic_permittivity": 2.95, "refractive_index_at_589_nm": 1.75, "birefringence_at_long_wavelengths": 0.004, "birefringence_at_589_nm": 0.005, "abbe_number": 30, "onset_of_direct_absorption_at_1_per_μm_eV": 3.65, "onset_above_band_gap_eV": 0.51, "onset_of_direct_absorption_at_10_per_μm_eV": 7.15, "direct_absorption_at_589_nm_per_μm": 0, "efficiency_of_an_ideal_solar_cell_0.5_μm_thick_by_direct_absorption_percent": 1.2}, "ground_state": {"method": "r²SCAN+rVV10", "program": "dft", "energy_above_hull_meV_per_atom": 0, "magnetic_order": "none"}, "notes_on_the_results": {"notes": ["The shift to HSE06's gap, of 2.18 eV, is probably set by d or f levels. It would then be false for the other transitions, and this spectrum far from the real one.", "Every transition is moved up by 2.18 eV, which makes the least direct gap 3.14 eV, as in HSE06. That is also its band gap.", "The transition across r²SCAN+rVV10's least direct gap, at Γ, is weak: its Kane energy 2|p|²/m is 0.04 eV, as a mean over polarisations (0.04 across c and 0.06 along c). That is summed over the 14 transitions within about 0.03 eV of the lowest. No transition at that point up to 3.0 eV higher has a mean Kane energy of 1 eV.", "Direct absorption that is under 1 per μm, but can still matter in a thick piece, begins at the least direct gap of 3.14 eV.", "Some polarisation reaches 1 per μm at 3.59 eV, and at 3.69 eV all of them do, a spread of 0.09 eV. By axis, it is first reached at 3.69 eV across c and 3.59 eV along c.", "Up to 10 eV, the mean ε₂, smoothed by 0.1 eV, has a peak of 0.50 at 4.0 eV.", "Sunlight (AM1.5G) offers 1.2 mA/cm² above the band gap of 3.14 eV, of which a film 500 nm thick on a mirror, with no reflection at its front, absorbs 0.5. With only the radiative loss of a perfect absorber with that gap, a film's efficiency would be 1.2%. That is as uncertain as the absorption near the edge.", "The shift exceeds the gap that it corrects, so the strength of the absorption near the edge is uncertain. If p, d or f levels of I form a band edge, spin–orbit coupling mixes them, which can brighten a weak or forbidden transition, though not one that parity forbids, and can shrink the spread between polarisations. r²SCAN+rVV10 misplaces the f levels of Yb, so the transitions from or to them are unreliable.", "Spin–orbit coupling, which is left out, narrows the least direct gap by 0.64 eV, and may move the onsets by as much. The Abbe number would be lower, with the edge so near to blue light. A solar cell's efficiency could be far from this one."]}, "run_times": {"this_property": ["HSE06 single point with band energies (22 atoms, 2×2×2 k-mesh, bands at 1 k-point): 3.4 min on 32 vCPUs (AMD EPYC).", "r²SCAN+rVV10 single point with independent-particle optics (22 atoms, 32 k-points, 332 bands, k·p interpolation between the k-points): 54 s on 16 vCPUs (AMD EPYC).", "r²SCAN+rVV10 single point with independent-particle optics (22 atoms, 32 k-points, 1 k-point for the optics, 51 empty bands): 44 s on 16 vCPUs (AMD EPYC).", "Together these used 2.2 vCPU-hours."]}}